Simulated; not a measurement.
{"formula": "NbVO5", "space_group": "P4/nmm", "property": "effective masses", "method": {"name": "r²SCAN without spin–orbit coupling or phonons, as the bare bands' conductivity masses, averaged over each edge's carriers at 300 K", "program": "The DFT code and BoltzTraP2 26.3.1", "known_error": "In our tests against HSE06 with spin–orbit coupling, r²SCAN's mean masses were 8% off for the electrons of 12 semiconductors and 13% off for the holes of nine, which were mostly too light."}, "notes": ["A carrier's mass is the harmonic mean over directions.", "The distance to the next band is the least at one k-point, among the states within 0.1 eV of the edge.", "The remaining notes are on the crystal's structure and ground state.", "In our tests on thirteen oxides of pentavalent V, the gap in r²SCAN was from 13% narrower than the measured one to 30% wider, and more often wider."], "caution": "The crystal's structure or ground state is in some doubt; see the notes after the results.", "values": {"electron_mass_mₑ": 1.0, "electron_masses_by_direction_mₑ": {"in the ab plane": 0.68, "along c": 24}, "electron_density_of_states_mass_mₑ": 2.0, "effective_density_of_conduction_states_at_300_K_per_cm3": 7e+19, "conduction_bottom_at": "Γ", "distance_to_the_next_conduction_band_eV": 1.27, "hole_mass_mₑ": 2.1, "hole_masses_by_direction_mₑ": {"in the ab plane": 2.1, "along c": 2.0}, "hole_density_of_states_mass_mₑ": 3.7, "effective_density_of_valence_states_at_300_K_per_cm3": 1.8e+20, "valence_top_at": "Γ", "distance_to_the_next_valence_band_eV": 0.0}, "structure": {"origin_choice": 2, "cell": {"a": 6.763, "c": 4.1}, "sites": [["Nb", "2c", 0.25, 0.25, 0.3038], ["V", "2a", 0.75, 0.25, 0], ["O", "2c", 0.25, 0.25, 0.7348], ["O", "8i", 0.25, 0.5416, 0.2336]], "relaxed_in": "r²SCAN", "starting_structure": "a calculated one from the Materials Project"}, "ground_state": {"method": "r²SCAN", "program": "dft", "energy_above_hull_meV_per_atom": 8, "magnetic_order": "none"}, "notes_on_the_results": {"notes": ["The remaining notes are on the crystal's structure and ground state.", "The crystal lies 8 meV per atom above another structure of this formula, one from the Materials Project in space group P2_1/c."]}, "run_times": {"this_property": ["r²SCAN single point with band energies, 2 runs (14 atoms, 48 k-points): 5 s (bands at 6 k-points) and 14 s (bands at 40 k-points) on 4 vCPUs (Intel Xeon).", "r²SCAN single point with band energies, 4 runs (14 atoms, 48 k-points): from 8 s (bands at 186 k-points) to 11 s (bands at 320 k-points) on 16 vCPUs (AMD EPYC), summing to 37 s.", "BoltzTraP2, band interpolation and Boltzmann transport (14 atoms, 6 bands, 451 irreducible k-points): 12 s on 4 vCPUs (Intel Xeon).", "Together these used 12 vCPU-minutes."]}}